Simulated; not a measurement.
{"reaction": "Fe(dmp)2 → Fe(dmp) + dmp", "what": "Loss of dmp from bis(3-dimethylaminopropyl)iron as a radical, in the gas", "ligands": {"dmp": "3-dimethylaminopropyl"}, "about": "Each species is calculated as one uncharged molecule in vacuum, in its lowest form found, whatever its form in a real solid, liquid or vapour. Molecules are chosen to fill series, and some have never been made.", "series": ["Loss of dmp from M(dmp)2 as a radical, in the gas", "Loss of X from FeX2 as a radical, in the gas"], "method": {"program": "The DFT code, in Gaussian basis sets, with all electrons and scalar relativity (X2C).", "structures": "Shapes, conformers and spins were searched with the learned potential OrbMol-v2. The lowest few of each spin were then relaxed in PBE0-D3(BJ), which also gave the harmonic vibrations. That used x2c-TZVPPall on C and H, and the energies' basis on other atoms.", "energies": "Single points on those structures, each with a search for lower electronic states, in x2c-TZVPPall (quadruple zeta from K on) with added diffuse functions, and with no counterpoise correction. Open shells are unrestricted, and so is a singlet where that lowers it. Each species has the spin that is lowest in ωB97M-V, which is the main method. ωB97M(2) is a double hybrid. Its second-order term can fail badly for a partly filled d shell, above all in the first row.", "thermal_terms": "An ideal gas at 1 bar, of rigid rotors with PBE0-D3(BJ)'s unscaled harmonic vibrations. The entropy of modes under about 100 cm⁻¹ is damped by Grimme's formula. Only one conformer counts, so entropies and free energies of floppy molecules are rough. All the methods share these terms, and the spin–orbit shift.", "charges_and_bond_orders": "Intrinsic charges and spin populations come from the DFT code's own form of intrinsic atomic orbitals, and bond orders are Wiberg–Mayer indices in similar orbitals.", "spin_orbit_coupling": "Only degenerate radicals' first-order lowering is counted, from their PBE0 orbitals, or for a free atom from the DFT code's built-in PBE atom."}, "check_against_measurements": "This reaction counts as unchecked, as the check had too few cases like it. On 30 measured transition metals' bond enthalpies (nearly all to F, Cl or methyl, and none of them to Zr or Hf), ωB97M-V is off by a mean of 18 kJ/mol (4.8%), and passes the marks that were set beforehand.", "check_of_the_search": "Of 139 random reactions that were searched again, with 2.5 times the effort and other random starts, 0 of 263 species and 2 of 32 saddles came out over 4 kJ/mol lower. The largest fall in a barrier was 41 kJ/mol (13%). The reaction enthalpies moved by a mean of 0.1 kJ/mol (0.04%). That leaves out 1 whose repeat hadn't ended.", "doubts": ["Some of these results are doubtful; see the notes after them."], "products_less_reactants": {"enthalpy_at_298_K_kJ_per_mol": {"ωB97M-V": 327.8, "PBE0-D3(BJ)": 322.0, "r²SCAN-D4": 297.0, "ωB97M(2)": 327.9}, "agreement": "The 4 values agree on its sign. They span 31 kJ/mol, or 9% of ωB97M-V's.", "its_parts_kJ_per_mol": {"ωB97M-V electronic energy": 338.0, "spin–orbit shift": 0.0, "PBE0-D3(BJ) zero-point energy": -12.4, "heating to 298 K": 2.1}, "PBE0-D3(BJ)_entropy_at_298_K_J_per_mol_K": 222, "ωB97M-V_Gibbs_energy_at_1_bar_kJ_per_mol": {"298 K": 262, "500 K": 215, "700 K": 168}, "D3(BJ)_dispersion's_part_of_PBE0's_value_kJ_per_mol": 28.6}, "the_broken_bond_in_PBE0-D3(BJ)": {"ligand": "dmp", "binds": "by 2 of its 2 possible donor atoms", "distances_Å": {"Fe–C": 2.081, "Fe–N": 2.25}, "sum_of_those_bonds'_orders": 0.69, "ligand's_intrinsic_charge_e": -0.57, "ligand's_Bader_charge_e": -0.55, "electronic_energy_to_part_the_unrelaxed_fragments_kJ_per_mol": 396, "their_relaxation_afterwards_kJ_per_mol": {"the rest": -14, "the ligand": -50}}, "ceilings_on_the_rate": {"method": "A rough ceiling, as no path was searched: the equilibrium constant, times the rate at which the two products would rejoin if every collision of hard spheres 5 Å across did so, and at most kT/h. A barrier to rejoining, a change of spin or the need to line up makes the real rate lower, perhaps by powers of ten. It's the forward rate alone, in the high-pressure limit, so a small molecule at a reactor's pressure can be far slower, and a surface far faster. The rates aren't checked against measurements, and an error of 10 kJ/mol changes one 8-fold at 300 °C. The methods share their entropies, whose error can be tenfold too, and isn't in the spread.", "200 °C": {"log10_of_the_rate_per_s": {"ωB97M-V": -14.7, "PBE0-D3(BJ)": -14.0, "r²SCAN-D4": -11.3, "ωB97M(2)": -14.7}, "spread_across_methods_in_powers_of_ten": 3.4, "in_ωB97M-V": {"set_by": "the products' parting", "ΔH_kJ_per_mol": 327, "log10_of_the_prefactor_of_exp(−ΔH/RT)_per_s": 21.4}}, "300 °C": {"log10_of_the_rate_per_s": {"ωB97M-V": -8.3, "PBE0-D3(BJ)": -7.8, "r²SCAN-D4": -5.5, "ωB97M(2)": -8.4}, "spread_across_methods_in_powers_of_ten": 2.8, "in_ωB97M-V": {"set_by": "the products' parting", "ΔH_kJ_per_mol": 326, "log10_of_the_prefactor_of_exp(−ΔH/RT)_per_s": 21.3}}, "400 °C": {"log10_of_the_rate_per_s": {"ωB97M-V": -3.9, "PBE0-D3(BJ)": -3.5, "r²SCAN-D4": -1.5, "ωB97M(2)": -3.9}, "spread_across_methods_in_powers_of_ten": 2.4, "in_ωB97M-V": {"set_by": "the products' parting", "ΔH_kJ_per_mol": 325, "log10_of_the_prefactor_of_exp(−ΔH/RT)_per_s": 21.3}}}, "species": [{"species": "Fe(dmp)2", "name": "bis(3-dimethylaminopropyl)iron", "formula": "C10H24FeN2", "spin": "quintet", "⟨S²⟩_in_ωB97M-V": 6.015, "spins_tried": ["singlet", "triplet", "quintet"], "electronic_energies_of_other_low_spins_over_this_one_kJ_per_mol": {"triplet": {"ωB97M-V": 15.0, "PBE0-D3(BJ)": 34.1, "r²SCAN-D4": -0.4, "ωB97M(2)": -20.5}}, "starts_relaxed": {"by the learned potential": 74, "by DFT, until clearly higher": 7}, "in_PBE0-D3(BJ)": {"bonds_to_the_centre": [{"ligand": "dmp", "count": 2, "binds": "by 2 of its 2 possible donor atoms", "distances_Å": {"Fe–C": 2.081, "Fe–N": 2.25}, "sum_of_those_bonds'_orders": 0.69, "ligand's_intrinsic_charge_e": -0.57}], "angles_degrees": {"C–Fe–C": [161], "C–Fe–N": [85, 106], "N–Fe–N": [115]}, "centre's_charge_e": {"intrinsic": 1.14, "Bader": 1.1}, "centre's_intrinsic_spin_population": 3.79, "dipole_moment_D": 3.09, "highest_filled_level_eV": -4.84, "orbital_gap_eV": 4.52, "zero_point_energy_kJ_per_mol": 876.4, "entropy_at_298_K_J_per_mol_K": 545, "strongest_harmonic_infrared_bands_[cm⁻¹,km/mol]": [[1503, 58], [2974, 159], [2989, 311], [3001, 267], [3074, 169]], "atoms_Å": "Fe 0.000 0.000 0.000; C 1.010 -0.990 -1.527; C 0.621 -0.308 -2.840; C -0.842 0.108 -2.829; N -1.166 0.954 -1.671; C -2.602 1.061 -1.485; C -0.593 2.287 -1.808; H 0.655 -2.032 -1.554; H 2.098 -1.053 -1.439; H 0.771 -0.936 -3.728; H 1.247 0.575 -3.006; H -1.462 -0.789 -2.746; H -1.131 0.622 -3.760; H -3.036 0.066 -1.384; H -2.813 1.628 -0.577; H -3.088 1.565 -2.333; H -0.989 2.802 -2.695; H 0.491 2.223 -1.897; H -0.827 2.874 -0.921; C -0.366 1.174 1.680; C -0.863 0.239 2.783; C -1.759 -0.851 2.214; N -1.100 -1.601 1.135; C -2.058 -2.391 0.383; C -0.053 -2.472 1.656; H -1.169 1.885 1.433; H 0.465 1.784 2.044; H -1.434 0.746 3.572; H -0.014 -0.224 3.297; H -2.646 -0.383 1.775; H -2.108 -1.547 2.994; H -2.844 -1.744 -0.006; H -1.556 -2.875 -0.456; H -2.526 -3.167 1.006; H 0.701 -1.885 2.178; H 0.433 -2.987 0.828; H -0.464 -3.217 2.352"}}, {"species": "Fe(dmp)", "name": "(3-dimethylaminopropyl)iron", "formula": "C5H12FeN", "spin": "quartet", "⟨S²⟩_in_ωB97M-V": 4.053, "spins_tried": ["doublet", "quartet", "sextet"], "electronic_energies_of_other_low_spins_over_this_one_kJ_per_mol": {"sextet": {"ωB97M-V": 18.0, "PBE0-D3(BJ)": -3.4, "r²SCAN-D4": 9.0, "ωB97M(2)": 10.8}}, "starts_relaxed": {"by the learned potential": 58, "by DFT, until clearly higher": 3}, "in_PBE0-D3(BJ)": {"bonds_to_the_centre": [{"ligand": "dmp", "count": 1, "binds": "by 2 of its 2 possible donor atoms", "distances_Å": {"Fe–C": 1.988, "Fe–N": 2.158}, "sum_of_those_bonds'_orders": 0.96, "ligand's_intrinsic_charge_e": -0.42}], "angles_degrees": {"C–Fe–N": [96]}, "centre's_charge_e": {"intrinsic": 0.42, "Bader": 0.43}, "centre's_intrinsic_spin_population": 2.98, "dipole_moment_D": 4.43, "highest_filled_level_eV": -3.57, "orbital_gap_eV": 2.52, "zero_point_energy_kJ_per_mol": 437.4, "entropy_at_298_K_J_per_mol_K": 397, "strongest_harmonic_infrared_bands_[cm⁻¹,km/mol]": [[1494, 31], [3003, 285], [3040, 36], [3094, 25], [3108, 29]], "atoms_Å": "Fe 0.000 0.000 0.000; C 1.205 -0.375 1.537; C 1.493 -1.851 1.245; C 1.599 -2.179 -0.248; N 0.379 -1.861 -1.025; C -0.676 -2.836 -0.768; C 0.683 -1.812 -2.449; H 2.116 0.229 1.485; H 0.766 -0.242 2.528; H 2.438 -2.191 1.692; H 0.718 -2.479 1.695; H 1.849 -3.239 -0.400; H 2.408 -1.584 -0.679; H -0.360 -3.846 -1.063; H -0.930 -2.840 0.291; H -1.569 -2.569 -1.332; H 1.424 -1.035 -2.640; H -0.222 -1.576 -3.011; H 1.076 -2.772 -2.810"}}, {"species": "dmp", "name": "3-dimethylaminopropyl radical", "formula": "C5H12N", "smiles": "[CH2]CCN(C)C", "spin": "doublet", "⟨S²⟩_in_ωB97M-V": 0.753}], "notes_on_the_results": {"doubts": ["The methods disagree on the spin of Fe(dmp)2: the triplet is lower in ωB97M(2). Every value is for the quintet.", "In ωB97M-V, Fe(dmp) is a mixture of spins (⟨S²⟩ is 4.05, against 3.75 for a pure quartet), and its energy isn't corrected for that.", "The methods disagree on the spin of Fe(dmp): the sextet is lower in PBE0-D3(BJ). Every value is for the quartet."]}, "run_times": ["search over shapes, conformers and spins, with the learned potential OrbMol-v2, 3 runs (18 to 37 atoms): 28 to 367 s each on 4 vCPUs (AMD EPYC, Intel Xeon).", "PBE0-D3(BJ) relaxations and vibrations, in the DFT code (37 atoms): 4,514 s on 16 vCPUs (AMD EPYC).", "single points in four functionals, with PBE0's charges and bond orders, in the DFT code, 2 runs (37 atoms): 767 to 969 s each on 16 vCPUs (AMD EPYC).", "PBE0-D3(BJ) relaxations and vibrations, in the DFT code, 2 runs (18 to 19 atoms): 72 to 875 s each on 8 vCPUs (AMD EPYC).", "single points in four functionals, with PBE0's charges and bond orders, in the DFT code, 3 runs (18 to 19 atoms): 45 to 647 s each on 8 vCPUs (AMD EPYC).", "PBE0-D3(BJ) single points of the two unrelaxed fragments, in the DFT code (19 atoms): 52 s on 8 vCPUs (AMD EPYC)."]}